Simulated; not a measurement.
{"formula": "Ti2VAu", "space_group": "P4/mmm", "property": "magnetic ground state among collinear orders", "method": {"name": "r²SCAN", "program": "dft", "known_error": "On metals of V to Ni other than oxides and halides in our tests, it told rightly whether a magnet has a net moment or is an antiferromagnet in 82 of 96, made strong magnets' net moments 14% too large on average, and gave moments to 13 of 22 that have no magnetic order. Its competing phases and elements may have used any of our builds. Put on one zero, their energies agreed within 0.13 meV per atom in nine of ten, but about one magnetic run in fifty ended in another state."}, "notes": ["The moments are spins alone, and a site's is that within a sphere whose radius is about 0.4 of its atom's shortest bond.", "The values with spin–orbit coupling rest on a further run, with no atom moved and the spins started along c. All the others leave it out.", "Plain r²SCAN's moments in the antiferromagnetic metals that we tested were about right where the measured ones are large, but 1 to 2 μB too high where those are about 2 μB or less. Plain r²SCAN also gives moments, small or large, to many metals that have no magnetic order."], "caution": "Some of these results are doubtful; see the notes after them.", "structure": {"cell": {"a": 3.203, "c": 6.296}, "sites": [["Ti", "2g", 0, 0, 0.2338], ["V", "1c", 0.5, 0.5, 0], ["Au", "1d", 0.5, 0.5, 0.5]], "relaxed_in": "r²SCAN", "starting_structure": "a calculated one from the Alexandria database"}, "values": {"magnetic_order": "antiferromagnetic", "kind_of_order_is_decided_in_this_method": true, "net_moment_μB_per_formula_unit": 0.0, "site_moments_μB": {"Ti": [0.24, -0.24], "V": [1.53, -1.53]}, "with_spin_orbit": {"sizes_of_spin_moments_μB": {"Ti": 0.24, "V": 1.5}}, "without_it_on_the_same_k_points": {"sizes_of_spin_moments_μB": {"Ti": 0.24, "V": 1.51}}, "list_of_orders": [{"order": "the ground state's order (spins opposed in none of the V–V pairs at 3.20 Å and all at 6.30 Å)", "energy_meV_per_magnetic_atom": -10.0}, {"order": "spins opposed in none of the V–V pairs at 3.20 Å and half at 6.30 Å", "energy_meV_per_magnetic_atom": -4.6}, {"order": "parallel spins", "energy_meV_per_magnetic_atom": 0}, {"order": "spins opposed in half of the V–V pairs at 3.20 Å and none at 6.30 Å", "energy_meV_per_magnetic_atom": 29}, {"order": "spins opposed in all of the V–V pairs at 3.20 Å and none at 6.30 Å (1.2 μB on V)", "energy_meV_per_magnetic_atom": 64}]}, "ground_state": {"method": "r²SCAN", "program": "dft", "energy_above_hull_meV_per_atom": 40}, "notes_on_the_results": {"notes": ["By their coarse meshes of k-points, the list's energies can be several meV off.", "Spins are parallel out to 4.53 Å, and opposed in all of the V–V pairs at 6.30 Å and in none at 6.41 Å. The spins form alternating (001) layers, 6.3 Å apart.", "This is the lowest state found from eight collinear starts. The list's distances and energies, per V, are from rougher runs with fewer k-points, on the structure relaxed from parallel spins. With the full k-points, and relaxed only where that promised a gain, this state lies 8.5 meV per V below parallel spins. Relaxing this order promised next to no gain, so its structure is the one to which the parallel start relaxed. The list leaves out further states, from +30 up."]}}